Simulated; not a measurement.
{"formula": "K2CdCr2O8·2H2O", "space_group": "P-1", "property": "elastic stiffness", "method": {"name": "r²SCAN, from the stresses under strains of about 1% with the atoms relaxed, at 0 K", "program": "dft", "known_error": "In our tests of r²SCAN on semiconductors and insulators without moments, the bulk modulus was typically 6% from the measured one (167 crystals), and the shear modulus 4%, mostly too high (57)."}, "notes": ["The constants are the independent ones, in Voigt's notation, with x along a and y in the plane of a and b.", "The first three moduli are a polycrystal's, as Hill's means of Reuss's and Voigt's bounds, and they give the sound speeds and the Debye temperature. The hydrostatic bulk modulus is a single crystal's, in the limit of zero pressure. The minimum conductivity is Cahill's estimate of what vibrations alone would carry in the same solid fully disordered, at high temperature, and isn't the crystal's.", "An elastically stable crystal can still have unstable vibrations.", "The remaining notes are on the crystal's structure and ground state.", "In a chromate or an alkali metal's vanadate, the gap in r²SCAN can be too wide, as four were by 15 to 23% in our tests."], "structure": {"cell": {"a": 5.906, "b": 6.417, "c": 7.573, "alpha": 109.42, "beta": 96.54, "gamma": 109.66}, "sites": [["K", "2i", 0.3532, 0.7043, 0.241], ["Cd", "1a", 0, 0, 0], ["Cr", "2i", 0.3234, 0.6531, 0.7595], ["O", "2i", 0.0681, 0.9727, 0.2895], ["O", "2i", 0.1101, 0.6805, 0.8799], ["O", "2i", 0.2395, 0.366, 0.6202], ["O", "2i", 0.355, 0.8118, 0.6314], ["O", "2i", 0.4103, 0.26, 0.0829], ["H", "2i", 0.0621, 0.1474, 0.6832], ["H", "2i", 0.1254, 0.1276, 0.4016]], "relaxed_in": "r²SCAN", "starting_structure": "a calculated one from the Open Quantum Materials Database"}, "values": {"bulk_modulus_GPa": 36.6, "shear_modulus_GPa": 17.1, "young_modulus_GPa": 44.3, "poisson_ratio": 0.3, "elastically_stable": true, "elastic_constants_GPa": {"C11": 76.4, "C12": 33.7, "C13": 20.7, "C22": 65.4, "C23": 20.9, "C33": 60.4, "C44": 17.3, "C55": 11.2, "C66": 23.3, "C14": 8.7, "C15": 0.4, "C16": -4.8, "C24": 10.6, "C25": 1.4, "C26": 9.2, "C34": 4.9, "C35": -5.2, "C36": -0.2, "C45": 2.0, "C46": 0.9, "C56": 3.3}, "density_g_per_cm3": 3.09, "hydrostatic_bulk_modulus_GPa": 34.0, "bulk_modulus_bounds_GPa": [34.0, 39.2], "shear_modulus_bounds_GPa": [15.3, 18.8], "universal_anisotropy_index": 1.3, "bulk_over_shear_modulus": 2.14, "young_moduli_along_x_y_z_GPa": [52.8, 40.8, 49.0], "linear_compressibilities_along_x_y_z_per_TPa": [6.38, 10.6, 12.5], "longitudinal_sound_speed_km_per_s": 4.38, "transverse_sound_speed_km_per_s": 2.35, "mean_sound_speed_km_per_s": 2.62, "debye_temperature_K": 333, "minimum_lattice_thermal_conductivity_W_per_m_K": 0.92}, "ground_state": {"method": "r²SCAN", "program": "dft", "energy_above_hull_meV_per_atom": 0, "magnetic_order": "none"}, "run_times": {"this_property": ["r²SCAN relaxation in a fixed cell for the elastic constants, 13 runs (19 atoms, 80 k-points): from 16 s (5 steps) to 30 s (6 steps) on 16 vCPUs (AMD EPYC), summing to 4.5 min."]}}